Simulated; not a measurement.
{"formula": "ZrFeIn5", "space_group": "P4/mmm", "property": "plasma frequency and Fermi velocity", "method": {"name": "r²SCAN", "program": "The DFT code and BoltzTraP2 26.3.1", "known_error": "In our tests on 28 metals, its plasma frequencies missed the measured ones by 13% in the median and were mostly too high, most of all in the magnets Fe and FeSn, at 1.7 and 2.6 times the measured."}, "notes": ["BoltzTraP2 interpolated the bands from 1224 irreducible k-points. The sums over the Fermi surface are at 300 K, without spin–orbit coupling. The plasma frequency is Drude's, unscreened. All electrons are taken to have one mean free path λ, which isn't calculated. Correlations that make electrons heavier are left out.", "These are the figures of the magnetic order that is given, and can change much with that order.", "The remaining notes are on the crystal's structure and ground state.", "r²SCAN puts the magnetic metals Cr, Fe and Co too low in energy beside many of their compounds, so one that has been made can seem unstable, most of all where that element is among its competing phases.", "r²SCAN can give a metal moments that are too large, or that the real one lacks, and can choose the wrong order."], "structure": {"cell": {"a": 4.492, "c": 7.445}, "sites": [["Zr", "1a", 0, 0, 0], ["Fe", "1b", 0, 0, 0.5], ["In", "1c", 0.5, 0.5, 0], ["In", "4i", 0, 0.5, 0.2991]], "relaxed_in": "r²SCAN", "starting_structure": "a guess, made by putting other elements into a known structure and scaling its cell"}, "values": {"plasma_frequency_eV": 3.42, "rms_fermi_velocity_1e5_m_per_s": 4.88, "resistivity_times_mean_free_path_1e-16_ohm_m2": 21.8, "lowest_plasma_frequency_eV": 3.18, "highest_plasma_frequency_eV": 3.86, "resistivity_times_mean_free_path_along_best_axis_1e-16_ohm_m2": 17.5, "resistivity_times_mean_free_path_along_worst_axis_1e-16_ohm_m2": 24.8}, "ground_state": {"method": "r²SCAN", "program": "dft", "energy_above_hull_meV_per_atom": 86, "magnetic_order": "antiferromagnetic"}, "notes_on_the_results": {"notes": ["The plasma frequency is 3.18 eV in the ab plane and 3.86 along c, with a root mean square of 3.42. On their own k-mesh, these sums have 0.40 states per eV and atom at the Fermi level.", "The resistivity times λ is 24.8 × 10⁻¹⁶ Ω m² in the ab plane and 17.5 along c, with a harmonic mean of 21.8."]}, "run_times": {"this_property": ["r²SCAN single point with band energies, 10 runs (14 atoms, 288 k-points, spin-polarised): from 32 s (bands at 89 k-points) to 85 s (bands at 612 k-points) on 16 vCPUs, summing to 11 min.", "BoltzTraP2, band interpolation and Boltzmann transport, 5 runs (14 atoms, 14 bands): from 4 s (34 irreducible k-points) to 14 s (1,224 irreducible k-points) on 4 vCPUs (Intel Xeon), summing to 36 s.", "Together these used 2.9 vCPU-hours."]}}